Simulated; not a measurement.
{"formula": "Na2MnCrF7", "space_group": "P3_121", "property": "relaxed structure and formation energy", "method": {"name": "r²SCAN+U (U = 1.7 eV on Mn and 1 eV on Cr)", "program": "dft", "known_error": "On oxides and halides with a U in our tests, it missed measured formation enthalpies by 0.03 eV per atom and volumes by 1% on average. Its competing phases and elements may have used any of our builds. Put on one zero, their energies agreed within 0.13 meV per atom in nine of ten, but about one magnetic run in fifty ended in another state."}, "notes": ["The hull is built from a list of measured and predicted phases of these elements, in the same method. Most of those were relaxed by a learned potential and then loosely by DFT, which in a few left the potential's cell as it was.", "The energies of the metals with a U, and of O₂, F₂ and Cl₂, each have a shift that is fitted to measured formation enthalpies.", "In our tests on fluorides of Cr and Co, the method favoured the metal's higher valence by about 0.2 eV per metal atom, which bears on the energy above the hull.", "A label such as Na1 counts that element's sites, in the structure's order.", "The formation energy is relative to bcc Na, Mn's fitted energy, Cr's fitted energy and F₂'s fitted energy.", "Our list of phases has no other structure of this formula, so none was compared.", "In our tests on five chlorides and bromides, the gap in r²SCAN with a U was up to 1.5 eV too narrow. We have tested no fluoride, whose gap may be several eV too narrow.", "r²SCAN+U can choose the wrong magnetic order, or give one to a crystal that really has none."], "caution": "Some of these results are doubtful; see the notes after them.", "structure": {"cell": {"a": 7.386, "c": 18.14}, "sites": [["Na", "3a", 0.1605, 0, "1/3"], ["Na", "3b", 0.1393, 0, "5/6"], ["Na", "6c", 0.1058, 0.4946, 0.8359], ["Mn", "6c", 0.1647, 0.5063, 0.3266], ["Cr", "3a", 0.6672, 0, "1/3"], ["Cr", "3b", 0.6864, 0, "5/6"], ["F", "6c", 0.0455, 0.6186, 0.9547], ["F", "6c", 0.0484, 0.2351, 0.0299], ["F", "6c", 0.0517, 0.2006, 0.5499], ["F", "6c", 0.0815, 0.7065, 0.5644], ["F", "6c", 0.15, 0.5693, 0.2153], ["F", "6c", 0.1873, 0.5697, 0.6931], ["F", "6c", 0.1973, 0.4221, 0.4324]], "relaxed_in": "r²SCAN+U (U = 1.7 eV on Mn and 1 eV on Cr)", "before_relaxation": {"source": "a measured one from the Crystallography Open Database", "space_group": "P3_121", "cell": {"a": 7.421, "c": 18.166}, "sites": [["Na", "3a", 0.1472, 0, "1/3"], ["Na", "3b", 0.1496, 0, "5/6"], ["Na", "6c", 0.1264, 0.4963, 0.8312], ["Mn", "6c", 0.163, 0.5021, 0.3297], ["Cr", "3a", 0.6602, 0, "1/3"], ["Cr", "3b", 0.6804, 0, "5/6"], ["F", "6c", 0.0478, 0.621, 0.9559], ["F", "6c", 0.0542, 0.2487, 0.0217], ["F", "6c", 0.0716, 0.2115, 0.5539], ["F", "6c", 0.0715, 0.6941, 0.5638], ["F", "6c", 0.1377, 0.5619, 0.2206], ["F", "6c", 0.1925, 0.5698, 0.6901], ["F", "6c", 0.2027, 0.4398, 0.437]]}}, "values": {"formation_energy_eV_per_atom": -3.032, "energy_above_hull_meV_per_atom": 19, "band_gap_eV": 3.11, "gap_is_direct": false, "least_direct_gap_eV": 3.12, "density_g_per_cm3": 3.32, "volume_Å3_per_atom": 12.98, "magnetic_order": "ferrimagnetic", "kind_of_order_is_decided_in_this_method": false, "net_moment_μB_per_formula_unit": 2.0, "dimensions_of_bonding": 3, "is_polar": false, "nearest_neighbours_Å": {"Cr–F": 1.89, "Mn–F": 2.07, "Na–F": 2.15}, "neighbours": {"Na1": "8 F (2 at 2.15 and 6 at 2.59 to 2.85 Å, the nearest two 174° apart) [distorted NaF₈ hexagonal bipyramid]", "Na2": "8 F at 2.36 to 2.93 Å [distorted NaF₈ cube; 2 more F at 3.36 Å]", "Na3": "7 F at 2.28 to 2.65 Å", "Mn": "6 F at 2.07 to 2.12 Å [MnF₆ octahedron, angles 82 to 105°]", "Cr1 and Cr2": "6 F at 1.89 to 1.93 Å [CrF₆ octahedron, angles 84 to 96°]", "F1": "2 Mn at 2.08 Å (126° apart) and 2 Na at 2.47 and 2.85 Å", "F2 and F6": "1 Cr at 1.91 to 1.93 Å, 1 Mn at 2.11 to 2.12 Å (Cr–F–Mn 133°) and 2 Na at 2.55 to 2.66 Å", "F3": "1 Cr at 1.91 Å and 3 Na (1 at 2.15, 1 at 2.36 and 1 at 2.41 Å)", "F4": "1 Cr at 1.93 Å and 3 Na (1 at 2.28, 1 at 2.38 and 1 at 2.68 Å)", "F5": "1 Cr at 1.93 Å, 1 Mn at 2.09 Å (Cr–F–Mn 130°) and 2 Na at 2.62 and 2.93 Å", "F7": "1 Cr at 1.89 Å, 1 Mn at 2.07 Å (Cr–F–Mn 151°) and 1 Na at 2.43 Å"}, "shortest_distances_of_other_pairs_Å": {"Na–Cr": 3.35, "Na–Mn": 3.55, "Na–Na": 3.58, "Mn–Cr": 3.64, "Mn–Mn": 3.7}, "lowest_mixture_of_other_formulas": [{"formula": "Na3CrF6", "space_group": "P2_1/c", "share_of_atoms": 0.455, "formation_energy_eV_per_atom": -3.083, "structure_is_from": "the Materials Project"}, {"formula": "NaMnCrF6", "space_group": "P321", "share_of_atoms": 0.409, "formation_energy_eV_per_atom": -3.047, "structure_is_from": "the Materials Project"}, {"formula": "MnF2", "space_group": "P4_2/mnm", "share_of_atoms": 0.136, "formation_energy_eV_per_atom": -2.953, "structure_is_from": "the Materials Project"}], "energy_above_that_mixture_meV_per_atom": 19}, "measured": ["Measured at an unlisted temperature: a = 7.421 Å and c = 18.166 Å (European Journal of Solid State Inorganic Chemistry 25, 435, 1988; COD 1000295). The relaxed volume is 1.1% smaller. In the measured cell, the relaxed fractional coordinates put every atom within 0.18 Å of its measured place.", "Measured: volume 13.13 Å³/atom (diffraction)."], "notes_on_the_results": {"notes": ["DFT reaches this structure both by itself and after a learned potential has taken the relaxation's first steps. No distortion of lower symmetry was looked for, except any that an order of spins or orbitals brings, so the crystal may be unstable against one.", "Through its 8 F, Na1 shares edges with 4 Na, 4 Mn and 2 Cr, and corners with 2 Na and 2 Cr. Through its 8 F, Na2 shares edges with 6 Na, 2 Mn and 4 Cr. Through its 7 F, Na3 shares edges with 3 Na, 2 Mn and 2 Cr, and corners with 3 Na, 1 Mn and 2 Cr. Through its 6 F, Mn shares edges with 5 Na, and corners with 1 Na, 2 Mn (Mn–F–Mn 126°) and 4 Cr. Through its 6 F, Cr1 shares edges with 6 Na, and corners with 2 Na and 4 Mn. Through its 6 F, Cr2 shares edges with 4 Na, and corners with 4 Na and 4 Mn.", "The relaxed crystal is itself among the listed phases, one from the Materials Project, and the Materials Project or the COD lists a sample in its space group.", "The magnetic order is undecided, since the lowest states are too close to rank with confidence.", "In rougher runs, whose k-points may differ, another magnetic order lies only 1.3 meV per Mn or Cr atom above the one that is given, and has a gap in r²SCAN+U that is about 0.4 eV narrower.", "Occupations of the d shells' natural orbitals, out of 1 for each spin, with U = 1 eV on Cr and 1.7 eV on Mn: Mn, majority 1.00 × 3, 0.99 × 2 and minority 0.08, 0.07, 0.03, 0.02 × 2; Cr1, majority 0.98, 0.97 × 2, 0.25, 0.24 and minority 0.20, 0.19, 0.09 × 2, 0.08; Cr2, majority 0.98, 0.97 × 2, 0.25, 0.24 and minority 0.20, 0.19, 0.09 × 2, 0.08.", "The band gap runs from the top of the valence bands at M in the minority spin to the bottom of the conduction bands at M in the other. The least direct gap within one spin lies at M."]}, "run_times": {"relaxation_and_ground_state": ["The learned potential PET-OMat, first guess at the structure, which DFT may not use (66 atoms): 16 s on 4 vCPUs (AMD EPYC).", "r²SCAN+U single point, 59 runs (spin-polarised): from 14 s (66 atoms, 9 k-points, light settings) to 6.6 min (132 atoms, 25 k-points) on 16 vCPUs, summing to 43 min.", "r²SCAN+U relaxation, 2 runs (66 atoms, 9 k-points, spin-polarised): 69 s (6 steps) and 1.7 min (5 steps) on 16 vCPUs (Intel Xeon).", "r²SCAN+U single point with band energies, 2 runs (66 atoms, 50 k-points, spin-polarised): 4.5 min (bands at 29 k-points) and 8.9 min (bands at 44 k-points) on 16 vCPUs (Intel Xeon).", "Together these used 16 vCPU-hours."]}}